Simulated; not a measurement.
{"step": "cyclo[CCCH2CHCCCH2CH]* → CCH2CHCCCH2CHC*", "face": "Ir(111)", "about": "Part of a network of reactions for the thermal atomic layer deposition of Ir on itself. The slab was cut from the crystal at rev-vdW-DF2's lattice (a = 3.859 Å), and is 11.1 Å thick, with its lowest 67% of atoms held. In rev-vdW-DF2's tests of this slab with Cl, CO and an adatom, a finer k-mesh than the energies' moved an energy of adsorption by up to 0.02 eV (1.0%), a wider cell (where the site was the same) by 0.05 eV (2.3%), and more held layers by 0.06 eV (2.9%), where the percentages are of those energies' mean size.", "method": "Plane-wave PAW DFT in our DFT code. rev-vdW-DF2 made the structures and vibrations, from starts that learned potentials proposed, and r²SCAN+rVV10, optB88-vdW and RPBE are single points on those structures. optB88-vdW is close kin to rev-vdW-DF2, so their agreement shows little, and RPBE has no dispersion, so it binds large fragments too weakly. A star marks what is adsorbed. Each fragment is alone in its cell on a clean face, where a film that grows is crowded and rough. Energies are electronic, with no zero-point energy unless they say so. The slab is Ir96, with its lowest 64 atoms held, in a cell of 1.03 nm² by 27.5 Å, with a dipole correction. Its k-mesh is 2×2 shifted for structures and 3×3 shifted for energies, which are extrapolated from a Gaussian smearing of 0.2 eV. Each energy had a search for lower electronic states. rev-vdW-DF2's also tested for a magnet, and the other methods have spin only where it found one. Wavenumbers are with the slab held still, so by the reduced mass the stretch of a bond to one of its atoms is too low, by up to about half where that atom is much the lighter. Reactants and products are each at their lowest found, and apart, from runs that aren't among those timed here. Atoms count as bonded within 1.22 times the sum of their covalent radii plus 0.1 Å, and hollows of different stacking aren't told apart.", "search": "The learned potential PET-MAD began 18 scans and 40 guesses with the bonds half made, and refined the lowest, which it also tried at 24 other places. Another learned potential climbed from 32 copies of the lowest tops. DFT tried 2 of the lowest paths, and a lower one may exist. Moves between sites and conformers are taken to be faster than the step. One calculator jumped between all these structures, which is the likely cause of any warning on its trajectory's energy.", "known_errors": ["Against 15 barriers of small molecules on Ru, Rh, Ir and NiAl, derived from measurements (three are those of functionals that match molecular beams, one of them RPBE), the mean absolute error was 0.41 eV (46% of the mean size) in rev-vdW-DF2, 0.50 (55%) in r²SCAN+rVV10, 0.35 (39%) in optB88-vdW and 0.16 (18%) in RPBE. On average rev-vdW-DF2 put the 7 from the gas 0.56 eV (77%) too low, the 5 splittings on the surface 0.29 eV (31%) too low and the 3 recombinations 0.28 eV (22%) too high. In rev-vdW-DF2, 29 differences between them of over 0.2 eV (0.87 on average) were 58% off, and 86% had the right sign. So rev-vdW-DF2 missed our pass mark (0.2 eV and 25%, with differences under 50% off and 85% right in sign). RPBE met it. Trends between faces are barely tested. No measured case had a halogen, a precursor or a large ligand, or was on Mo or a silicide.", "A random 162 steps were searched again on PET-MAD alone, about three times as hard and from another seed. In rev-vdW-DF2 its top was over 0.1 eV lower (about 14% of a typical barrier) in 24, and that much higher in 11. Only 10 of the lower ones were converged saddles that lead to the products, and those were at most 0.5 eV lower.", "As a test of the program alone, VASP made r²SCAN+rVV10 single points on the same structures for 1099 steps of smaller fragments without spin. Its barriers differed from our DFT code's by a mean 0.004 eV (0.6% of their mean size), and by at most 0.03."], "outcome": "The top is a saddle that was converged on DFT's forces, with a negative curvature along its mode. DFT relaxations from its two sides gave the structures before and after it. Those could stop at 0.05 eV/Å, so either may be a shelf and no true minimum.", "top_above_the_reactants_eV": {"rev-vdW-DF2": 1.26, "r²SCAN+rVV10": 1.25, "optB88-vdW": 1.31, "RPBE": 1.25, "range": "0.06 eV, 5% of their mean size (0.06 eV without RPBE)"}, "reaction_energy_eV": {"rev-vdW-DF2": -0.59, "r²SCAN+rVV10": -0.73, "optB88-vdW": -0.55, "RPBE": -0.69, "range": "0.18 eV, 28% of their mean size (0.18 eV without RPBE)", "signs": "agree"}, "rates": {"about": "By transition-state theory, at kT/h over the highest in free energy of the top and the two sides, with no tunnelling, diffusion or count of equivalent paths. Where two fragments meet, a constant is per site, and is to be multiplied by both coverages. The adsorbate's atoms vibrate harmonically on a rigid slab, with imaginary modes and those under 50 cm⁻¹ raised to that, which understates the entropy of what is loosely bound.", "°C": [200, 300, 400], "forward": {"rev-vdW-DF2_zero_point_change_to_the_top_eV": -0.08, "rev-vdW-DF2_prefactor_over_the_top_at_300_°C_per_s": "1.5e+13", "log10_rate_constant_per_s": {"rev-vdW-DF2": [0.5, 2.8, 4.4], "r²SCAN+rVV10": [0.6, 2.8, 4.4], "optB88-vdW": [0.0, 2.4, 4.0], "RPBE": [0.6, 2.9, 4.5], "range": [0.6, 0.5, 0.5], "range_without_RPBE": [0.6, 0.4, 0.4]}}, "backward": {"rev-vdW-DF2_zero_point_change_to_the_top_eV": -0.04, "rev-vdW-DF2_prefactor_over_the_top_at_300_°C_per_s": "6.9e+12", "log10_rate_constant_per_s": {"rev-vdW-DF2": [-6.5, -3.1, -0.7], "r²SCAN+rVV10": [-7.9, -4.3, -1.7], "optB88-vdW": [-6.6, -3.2, -0.8], "RPBE": [-7.5, -3.9, -1.4], "range": [1.4, 1.2, 1.0], "range_without_RPBE": [1.4, 1.2, 1.0]}}}, "in_rev-vdW-DF2": {"apart": {"cyclo[CCCH2CHCCCH2CH]*": "C to 2 Ir (×4); C to 1 Ir (×2)", "CCH2CHCCCH2CHC*": "C to 3 Ir (×2); C to 1 Ir (×2); C to 2 Ir (×2)"}, "along_the_path": {"before": {"eV_against_the_top_on_the_structures_mesh": -1.25, "parting_C8–C9_Å": 1.43, "bonded": "C to 2 Ir (×4); C to 1 Ir (×2)"}, "top": {"eV_against_the_top_on_the_structures_mesh": 0.0, "parting_C8–C9_Å": 1.98, "bonded": "C to 2 Ir (×3); C to 1 Ir (×2); C to 3 Ir"}, "after": {"eV_against_the_top_on_the_structures_mesh": -1.09, "parting_C8–C9_Å": 2.93, "bonded": "C to 2 Ir (×2); C to 1 Ir (×2); C to 3 Ir (×2)"}}, "at_the_top": {"bonds_to_the_slab_Å": {"C1–Ir(s)": [2.0, 2.25], "C2–Ir(s)": [2.05, 2.21], "C6–Ir(s)": [2.21], "C8–Ir(s)": [1.95, 2.09, 2.26], "C9–Ir(s)": [1.91, 2.1], "C13–Ir(s)": [2.21]}, "own_bonds_Å": {"C1–C2": 1.43, "C2–C3": 1.52, "C3–C6": 1.52, "C6–C8": 1.44, "C9–C10": 1.51, "C1–C13": 1.49, "C10–C13": 1.54}, "bader_charge_e": -0.76, "bader_charges_e": {"C1": -0.21, "C2": -0.19, "C3": 0.06, "C6": -0.05, "C8": -0.34, "C9": -0.25, "C10": 0.06, "C13": -0.06}, "work_function_eV": {"clean": 5.75, "with_it": 4.46}, "d_band_centre_of_the_bonded_atoms_when_clean_eV": -2.13, "largest_move_of_a_slab_atom_Å": 0.2, "wavenumbers_cm-1": "554i 164 220 261 297 324 337 391 416 434 441 462 510 575 634 687 736 826 854 863 901 924 940 960 1037 1065 1089 1122 1137 1155 1221 1245 1307 1315 1398 1428 2904 2924 2979 2989 3004 3028", "structure_Å": "C1 0.00 0.00 1.65; C2 0.65 1.27 1.74; C3 1.59 1.80 2.81; H4 1.30 2.83 3.06; H5 1.54 1.21 3.74; C6 2.99 1.77 2.22; H7 3.81 2.18 2.84; C8 3.27 0.63 1.39; C9 2.54 -1.20 1.55; C10 1.69 -1.51 2.76; H11 1.89 -0.83 3.60; H12 1.89 -2.53 3.09; C13 0.27 -1.36 2.19; H14 -0.53 -1.80 2.80; Ir(s) -1.15 0.06 0.01; Ir(s) 1.67 0.11 0.16; Ir(s) 0.26 2.46 0.11; Ir(s) 3.10 2.50 0.14; Ir(s) 4.56 0.04 0.05; Ir(s) 3.12 -2.32 0.12; Ir(s) 0.24 -2.30 0.19"}}, "run_times": ["a search for a fragment's poses with the learned potential PET-MAD (110 atoms): 744 s on 16 vCPUs (AMD EPYC).", "a search for a step's saddles with the learned potential PET-MAD (110 atoms): 919 s on 16 vCPUs (AMD EPYC).", "rev-vdW-DF2 search for a saddle and its ends in our DFT code, with the learned potential PET-MAD choosing the steps (110 atoms): 908 s on 16 vCPUs (AMD EPYC).", "rev-vdW-DF2 relaxation of a slab in our DFT code (96 atoms): 58 s on 16 vCPUs (AMD EPYC).", "rev-vdW-DF2 single point on a slab in our DFT code, with a search for lower electronic states, 3 runs (96 to 110 atoms): 30 to 589 s each on 16 vCPUs (AMD EPYC).", "r²SCAN+rVV10 single point on a slab in our DFT code, with a search for lower electronic states, 2 runs (96 to 110 atoms): 206 to 341 s each on 16 vCPUs (AMD EPYC).", "optB88-vdW single point on a slab in our DFT code, with a search for lower electronic states, 2 runs (96 to 110 atoms): 52 to 115 s each on 16 vCPUs (AMD EPYC).", "RPBE single point on a slab in our DFT code, with a search for lower electronic states, 2 runs (96 to 110 atoms): 39 to 70 s each on 16 vCPUs (AMD EPYC).", "searches for saddles and their ends with a learned potential, and not DFT (110 atoms): 16 s on one shared H100.", "rev-vdW-DF2 force constants of an adsorbate by finite differences in our DFT code, 3 runs (110 atoms): 654 to 983 s each on 16 vCPUs (AMD EPYC)."]}